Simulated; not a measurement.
{"formula": "Mg3Sb2", "space_group": "P-3m1", "property": "effective masses", "method": {"name": "r²SCAN+rVV10 without spin–orbit coupling or phonons, as the bare bands' conductivity masses, averaged over each edge's carriers at 300 K", "program": "The DFT code and BoltzTraP2 26.3.1", "known_error": "In our tests against HSE06 with spin–orbit coupling, r²SCAN's mean masses were 8% off for the electrons of 12 semiconductors and 13% off for the holes of nine, which were mostly too light."}, "notes": ["A carrier's mass is the harmonic mean over directions.", "The distance to the next band is the least at one k-point, among the states within 0.1 eV of the edge.", "Spin–orbit coupling on its heavy atoms can change the masses markedly.", "Coordinates of k are in the reciprocal axes of the conventional cell.", "The remaining notes are on the crystal's structure and ground state.", "A real form can lie above another if it is made at high pressure or temperature. DFT can also misrank two forms, as r²SCAN puts rutile above anatase, and hcp Co above bcc.", "Without spin–orbit coupling, a narrow gap in r²SCAN+rVV10 of a compound of Sb, Te, Hg or Tl can be too wide as well as too narrow.", "With spin–orbit coupling a gap in r²SCAN+rVV10 is usually too narrow, so it needn't be nearer the real one than the gap without."], "caution": "Some of these results are doubtful; see the notes after them.", "values": {"electron_mass_mₑ": 0.26, "electron_masses_by_direction_mₑ": {"in the ab plane": 0.28, "along c": 0.22}, "electron_density_of_states_mass_mₑ": 0.68, "effective_density_of_conduction_states_at_300_K_per_cm3": 1.4e+19, "conduction_bottom_at": "K", "distance_to_the_next_conduction_band_eV": 0.97, "hole_mass_mₑ": 0.29, "hole_masses_by_direction_mₑ": {"in the ab plane": 1.1, "along c": 0.12}, "hole_density_of_states_mass_mₑ": 0.5, "effective_density_of_valence_states_at_300_K_per_cm3": 8.8e+18, "valence_top_at": "Γ", "distance_to_the_next_valence_band_eV": 0.32}, "measured": ["The measured hole mass is 0.16 mₑ, along c, by angle-resolved photoemission, on a single crystal (Li et al., Nature Communications, 2021).", "The measured hole mass is 0.9 mₑ, in the basal plane, by angle-resolved photoemission, on a single crystal (Li et al., Nature Communications, 2021).", "Measured: hole mass 0.57 m_e (hexagonal, density-of-states).", "Measured: hole mass 0.9 m_e (single crystal, in the basal plane, 20 K, ARPES band curvature along Gamma-K).", "Measured: hole mass 0.16 m_e (single crystal, along c, 20 K, ARPES band curvature along Gamma-A).", "Measured: hole mass 0.57 m_e (approximate)."], "structure": {"cell": {"a": 4.554, "c": 7.216}, "sites": [["Mg", "1a", 0, 0, 0], ["Mg", "2d", "1/3", "2/3", 0.3666], ["Sb", "2d", "1/3", "2/3", 0.7721]], "relaxed_in": "r²SCAN+rVV10", "starting_structure": "a measured one from the Crystallography Open Database"}, "ground_state": {"method": "r²SCAN+rVV10", "program": "dft", "energy_above_hull_meV_per_atom": 7, "magnetic_order": "none"}, "notes_on_the_results": {"notes": ["HSE06 puts the conduction bottom near k = (0.44, 0, 0.33), so the electrons' masses may differ from these.", "The remaining notes are on the crystal's structure and ground state.", "The crystal lies 7 meV per atom above another structure of this formula, one from the Materials Project in space group Ia-3."]}, "run_times": {"this_property": ["r²SCAN+rVV10 single point with band energies (5 atoms, 240 k-points, bands at 54 k-points): 6 s on 4 vCPUs (AMD EPYC).", "r²SCAN+rVV10 single point with band energies, 5 runs (5 atoms, 240 k-points): from 4 s (bands at 248 k-points) to 13 s (bands at 320 k-points) on 16 vCPUs, summing to 32 s.", "BoltzTraP2, band interpolation and Boltzmann transport (5 atoms, 4 bands, 771 irreducible k-points): 29 s on 4 vCPUs (AMD EPYC).", "Together these used 11 vCPU-minutes."]}}